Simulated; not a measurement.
{"formula": "Mg6ZnVO8", "space_group": "P4/mmm", "property": "dielectric response", "method": {"name": "r²SCAN+U (U = 1 eV on V) finite displacements for the vibrations and the Born charges, by forces and Berry phases, and HSE06 perturbation theory for the electronic permittivity, at 0 K, in its magnetic order", "program": "dft", "known_error": "In our tests of this method on magnetic insulators in which HSE06 gave a value, most of them with a U, the electronic permittivity was typically 5% from the measured one (12 crystals, whose mean errors reached 10%), and the static one typically 7% (15, many measured at room temperature, whose mean errors reached 21%)."}, "notes": ["Perturbation theory here doesn't take r²SCAN with spin, so the electronic permittivity is HSE06's, on the same structure.", "The indices and the reflectance, at normal incidence, hold well below the gap and above the vibrations, and the polarisability is by Clausius and Mossotti's relation. A single permittivity is a mean over directions, and the single index and the reflectance follow from the mean electronic permittivity. The principal indices are listed lowest first, and the birefringence is their spread.", "Tensors have x along a and y in the plane of a and b, and a Born tensor is that of the atom at its site's listed position, with a row for each direction of the field. An element's sites are numbered in the structure's order.", "The listed frequencies are harmonic, at Γ and transverse, with each degenerate set given once. Stability away from Γ wasn't calculated.", "The remaining notes are on the crystal's structure and ground state.", "In our tests on oxides, the gap in r²SCAN with a U missed measured ones by 0.5 eV on average, and was about as often too wide as too narrow.", "r²SCAN+U can choose the wrong magnetic order, or give one to a crystal that really has none."], "caution": "Some of these results are doubtful; see the notes after them.", "values": {"static_permittivity": 10.9, "electronic_permittivity": 3.41, "ionic_permittivity": 7.47, "refractive_index": 1.85, "principal_refractive_indices": [1.837, 1.85, 1.85], "birefringence": 0.013, "reflectance_below_the_gap": 0.088, "electronic_polarisability_Å3_per_formula_unit": 16.1, "static_permittivity_tensor": [[11.0, 0, 0], [0, 11.0, 0], [0, 0, 10.5]], "electronic_permittivity_tensor": [[3.42, 0, 0], [0, 3.42, 0], [0, 0, 3.37]], "born_charges_e": [{"site": "Mg1", "mean": 2.02, "tensor": [[2.01, 0, 0], [0, 2.01, 0], [0, 0, 2.03]]}, {"site": "Mg2", "mean": 2.03, "tensor": [[2.09, 0, 0], [0, 2.09, 0], [0, 0, 1.91]]}, {"site": "Mg3", "mean": 2.02, "tensor": [[2.05, 0, 0], [0, 1.97, 0], [0, 0, 2.05]]}, {"site": "Zn", "mean": 2.37, "tensor": [[2.35, 0, 0], [0, 2.35, 0], [0, 0, 2.4]]}, {"site": "V", "mean": 1.78, "tensor": [[1.79, 0, 0], [0, 1.79, 0], [0, 0, 1.76]]}, {"site": "O1", "mean": -1.98, "tensor": [[-2.67, 0, 0], [0, -1.65, 0], [0, 0, -1.61]]}, {"site": "O2", "mean": -2.13, "tensor": [[-2.45, 0, 0], [0, -1.96, 0], [0, 0, -1.98]]}, {"site": "O3", "mean": -1.98}, {"site": "O4", "mean": -2.06, "tensor": [[-1.8, 0, 0], [0, -1.8, 0], [0, 0, -2.58]]}], "infrared_active_frequencies_cm-1": [154, 204, 220, 265, 278, 311, 321, 367, 386, 395, 396, 408, 425, 455, 458, 516, 516, 538, 569], "permittivity_that_each_adds": [0.35, 0.07, 0.01, 0.17, 0.0, 0.52, 0.02, 2.65, 1.22, 0.77, 0.68, 0.41, 0.01, 0.02, 0.18, 0.02, 0.04, 0.33, 0.01], "other_optical_frequencies_cm-1": [204, 278, 322, 332, 365, 396, 419, 433, 467, 478, 633], "highest_polar_longitudinal_frequency_cm-1": 696}, "structure": {"cell": {"a": 4.234, "c": 8.466}, "sites": [["Mg", "1a", 0, 0, 0], ["Mg", "1b", 0, 0, 0.5], ["Mg", "4i", 0, 0.5, 0.2488], ["Zn", "1c", 0.5, 0.5, 0], ["V", "1d", 0.5, 0.5, 0.5], ["O", "2e", 0, 0.5, 0.5], ["O", "2f", 0, 0.5, 0], ["O", "2g", 0, 0, 0.2499], ["O", "2h", 0.5, 0.5, 0.2474]], "relaxed_in": "r²SCAN+U (U = 1 eV on V)", "starting_structure": "a calculated one from the Materials Project"}, "ground_state": {"method": "r²SCAN+U", "program": "dft", "energy_above_hull_meV_per_atom": 53, "magnetic_order": "antiferromagnetic"}, "notes_on_the_results": {"notes": ["Of the 7.47 that the ions add to the mean permittivity, 2.65 comes from the vibration at 367 cm⁻¹ (kinetic energy 52% O and 45% Mg), 1.22 from that at 386 cm⁻¹ (47% Mg and 44% O) and 0.77 from that at 395 cm⁻¹ (89% Mg). The lowest vibration that adds 0.1 or more is at 154 cm⁻¹ (63% Zn, 15% V, 11% O and 11% Mg), and adds 0.35. The polar vibrations' mean frequency, weighted by what each adds and taken over inverse squares, is 335 cm⁻¹.", "The lowest optical vibration's kinetic energy is 63% Zn, 15% V, 11% O and 11% Mg, and the highest one's 76% O and 24% Mg.", "Where the gap without exact exchange is narrow or closed, as it is here, HSE06's electronic permittivity can be far off.", "The structure's symmetry forbids piezoelectricity.", "For comparison, the crystal was relaxed again and calculated wholly in PBEsol, with a U of 2.4 eV on V. Its volume there is 0.2% larger. Its gap on the k-mesh is then 1.07 eV. That gives a mean electronic permittivity of 3.84 and a static one of 11.7, with the lowest vibration at 148 cm⁻¹. That relaxation, and any run in PBEsol with phonons or Berry phases, count in this record's times, but not in its values."]}, "run_times": {"this_property": ["r²SCAN+U finite-difference Γ-point phonons with their ground state (32 atoms, 75 k-points, spin-polarised): 2.6 min on 16 vCPUs (AMD EPYC).", "r²SCAN+U single point with Berry-phase polarisation, 22 runs (32 atoms, 5×5×5 k-mesh, spin-polarised): 7 to 75 s each on 16 vCPUs, summing to 8.7 min.", "HSE06 single point (32 atoms, 3×3×3 k-mesh, spin-polarised): 27 s on 16 vCPUs (AMD EPYC).", "HSE06 DFPT permittivity and Born charges with their ground state (32 atoms, 3×3×3 k-mesh, further k-points of its own for the field's response, spin-polarised): 3.1 min on 32 vCPUs (AMD EPYC).", "PBEsol+U single point (32 atoms, 32 k-points, spin-polarised): 9 s on 4 vCPUs (AMD EPYC).", "PBEsol+U single point (32 atoms, 147 k-points, spin-polarised): 10 s on 16 vCPUs (Intel Xeon).", "PBEsol+U relaxation (32 atoms, 32 k-points, spin-polarised, 5 steps): 9 s on 16 vCPUs (Intel Xeon).", "PBEsol+U single point with band energies, 2 runs (32 atoms, 147 k-points, spin-polarised): 15 s (bands at 40 k-points) and 23 s (bands at 18 k-points) on 16 vCPUs (Intel Xeon).", "PBEsol+U DFPT Γ-point phonons, permittivity and Born charges with their ground state (32 atoms, 72 k-points, further k-points of its own for the field's response, spin-polarised): 1.7 min on 16 vCPUs (AMD EPYC).", "Together these used 5.5 vCPU-hours."]}}